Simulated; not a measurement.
{"subject": "A step of wet etching: the Si–Si bond of SiH(OH)–SiH₂ in the ring SiH(OH)(SiH₂)₃, attacked in water by HF₂⁻, with 3 further water molecules", "context": "The cluster is a free molecule that stands for one site of amorphous silicon, with no lattice to hold it. The etchant is met in buffered and dilute HF. Clusters and etchants are crossed systematically, so this needn't be a workable etch, and one step's rate isn't a film's etch rate.", "cluster_smiles": "O[SiH:1]1[SiH2][SiH2][SiH2:2]1", "etchant_smiles": "[F-:3].F", "numbered_atoms": "1 is the centre, 2 leaves it, and 3 or an atom like it attacks. Protons on N, O, S and halogens are free to move, so the names are of the starting forms.", "total_charge": -1, "method": {"search": "A learned potential (OrbMol-v2), with a correction for the solvent that we fitted to DFT, searched at random for the complexes, intermediates and saddles, with protons passing directly or by way of the other molecules. It kept only paths on which the named etchant breaks the named bond, though a water may bind the centre too, and which leave the cluster's other bonds whole. So an attack by another of the molecules, on another bond or on a capping group may be faster. Most of that search ran on a quicker network that we taught to copy the potential, which then refined the lowest. All structures are closed shells, so no path by way of radicals, or of the solid's own electrons and holes, was searched.", "structures_and_vibrations": "B3LYP-D4 in PySCF, in a C-PCM continuum of water with SMD's radii (but at least 2 Å for metals), then converged the lowest candidates, followed each saddle downhill to both its ends by relaxations in short steps, and gave the vibrations, by differences of its forces. Its basis is def2-SVP on H to F, and def2-TZVP on heavier atoms without the main groups' f functions, with diffuse functions on N, chalcogens and halogens. Every structure, vibration and energy here is from DFT or beyond. ", "energies": "Final energies are single points by PySCF, in the def2-TZVPD basis with density fitting, in SMD's continuum of water at 25 °C, with SMD18's radii for Br and I and at least 2 Å for each metal. Elements past Kr have def2's scalar-relativistic core potentials, and there is no other relativity, no spin–orbit coupling and no counterpoise correction. The second continuum is C-PCM, with 1.2 times the van der Waals radii (1.32 Å for H, and at least 2.4 Å for metals) and no surface tensions. The values in a vacuum are on the same structures. There most ions with two or more negative charges don't bind their last electrons, which only the basis holds in. CCSD(T) is a composite estimate of its basis limit in a vacuum, with ωB97M-V's solvation energy added: Hartree–Fock in quadruple zeta, MP2's correlation extrapolated from triple and quadruple zeta (both by PySCF), and Psi4's DLPNO-CCSD(T) less its local MP2 in triple zeta, with its normal cut-offs, but for a tight one on pairs and looser ones on triples. The bases are jun-cc-pV(n+d)Z for H, B to F and Al to Cl, cc-pwCVnZ for the d block, and aug-cc-pwCVnZ less its highest diffuse shell for the heavier p block, with core potentials from Cu on. The d block's outer cores and the heavier p block's d shells are correlated, and other cores are frozen. On 14 small reactions of ours, the local approximation was 0.014 eV (0.6% of their mean size) from canonical CCSD(T) on average, and at most 0.04 eV (3%), and bound every complex a little too weakly.", "charges_and_bond_orders": "Charges, Wiberg's bond orders (both in intrinsic atomic orbitals) and frontier levels are ωB97M-V's in SMD. Atoms are numbered by their lines in that point's own structure, and angles are in degrees.", "free_energies": "A free energy adds to each method's energy the zero-point and thermal terms of a rigid rotor and harmonic oscillator, with Grimme's free-rotor entropy for soft modes, at 1 mol/L. Each state is the lowest arrangement that was found for it, with no symmetry number or entropy of conformers, so values are for one bond. Changes of conformer and of hydrogen bonds, the moves of protons away from an intermediate's centre or within the reactants' and products' complexes, and a metal's uptake of water are all taken to be fast.", "barriers_and_rates": "The barrier is the largest rise in free energy along the path, from the separate reactants, their complex, or any intermediate that is reached before that rise's top. B3LYP-D4, with estimated thermal terms, judges which minima off the path are so reached. But where such a minimum seemed deep enough to raise the barrier, and its way in lay within about 30 kJ/mol of that top, ωB97M-V at 25 °C settles it for all methods. Every method's barrier is along the path that is lowest by ωB97M-V, which needn't be its own lowest. Rates are Eyring's, with no tunnelling or recrossing. The continuum is that of pure water at 25 °C at every temperature, which is a rough stand-in for a hot or concentrated bath, and its own entropy is counted in the energy. Bringing molecules together costs a gas's entropy here, so a barrier from the separate reactants probably grows too fast with temperature, by roughly 15 kJ/mol in 100 K, and these rates give no reliable activation energy."}, "known_errors": "These calculations missed their check against measurements, in every method. On 31 measured rates of molecules in water, ωB97M-V's barriers are 13 kJ/mol (17%) off on average, which is over a hundredfold in rate. It orders 49 of 53 clearly different pairs of molecules' rates rightly, but its differences are about as far off as the measured ones are large. Against 19 etch rates of Si, Ge and their compounds, each taken as one site's barrier, it's 27 kJ/mol (30%) off, and orders only 16 of 21 clear pairs rightly, so it doesn't predict selectivities. Its 22 activation energies are 30 kJ/mol (51%) too low on average. No molecule tested an oxidation, fluoride's attack on Si, or any bond of Si or Ge but Si–O, and nothing tested HfO₂, ZrO₂, a low-k film or any III–V compound but AlN. For Si–Si and Si–H bonds, ωB97M-V's barriers are 4 kJ/mol (5%) off on average against five etch rates of silicon, in baths with no oxidant. In our own tests, three new searches in place of the one, with an earlier and less thorough way of following them up, moved 102 barriers by 4 kJ/mol (6%) on average, 13 of them by over 10, and by at most 26. Converging and vibrating the structures again in a triple-zeta basis on every atom moved 21 smaller cases' barriers by 1.2 kJ/mol (1.4%) on average, and by at most 4. The forces leave out the grid's response. Adding it, on a finer grid, moved 34 structures' free energies by 0.3 kJ/mol on average (0.4% of a typical barrier), and by at most 3.", "separate_reactants": {"about": "The zero of every level is the cluster alone at 1 mol/L, and the etchant together with its waters at 1 mol/L, each in the continuum. The etchant's waters are arranged as in a further search, for forms with fewer hydrogen bonds, whose softer vibrations lower the free energy. ", "cluster": {"centre": "Si2", "centre's_charge": 0.72, "centre's_neighbours": [{"atoms": "Si2–Si5", "group": "SiH₂(Si), which leaves", "length_ang": 2.368, "bond_order": 0.94, "charge": 0.16}, {"atoms": "Si2–O1", "group": "OH", "length_ang": 1.668, "bond_order": 0.75, "charge": -0.9, "hydrogen_bonds_accepted": 0, "angle_from_the_leaving_atom": 122}, {"atoms": "Si2–Si3", "group": "SiH₂(Si)", "length_ang": 2.367, "bond_order": 0.95, "charge": 0.16, "angle_from_the_leaving_atom": 88}, {"atoms": "Si2–H7", "group": "H", "length_ang": 1.486, "bond_order": 0.93, "charge": -0.14, "angle_from_the_leaving_atom": 110}], "highest_filled_eV": -8.789, "lowest_empty_eV": 0.401}, "etchant_with_its_waters": {"molecules": "HF₂⁻ + 3 H₂O", "highest_filled_eV": -11.33, "imaginary_modes_counted_as_real_per_cm": ["52i"]}}, "mechanism": "associative: the centre takes a new group, and the bond breaks afterwards", "lowest_path_found": [{"point": "the reactants' complex", "molecules": "Si₄H₈O + HF₂⁻ + 3 H₂O", "free_energy_at_25_C_kJ_per_mol": {"ωB97M-V": 33.6, "PBE0-D3(BJ)": 27.3, "r²SCAN-D4": 22.1, "LC-ωPBE-D3(BJ)": 36.6, "CCSD(T)": 39.3, "ωB97M-V in C-PCM": 26.7}, "energy_without_thermal_terms_by_ωB97M-V_kJ_per_mol": -39.1, "centre": "Si2", "centre's_charge": 0.71, "centre's_neighbours": [{"atoms": "Si2–Si5", "group": "SiH₂(Si), which leaves", "length_ang": 2.366, "bond_order": 0.94, "charge": 0.15}, {"atoms": "Si2–O1", "group": "OH", "length_ang": 1.656, "bond_order": 0.77, "charge": -0.9, "hydrogen_bonds_accepted": 1, "angle_from_the_leaving_atom": 122}, {"atoms": "Si2–Si3", "group": "SiH₂(Si)", "length_ang": 2.366, "bond_order": 0.95, "charge": 0.17, "angle_from_the_leaving_atom": 88}, {"atoms": "Si2–H12", "group": "H", "length_ang": 1.488, "bond_order": 0.92, "charge": -0.14, "angle_from_the_leaving_atom": 108}]}, {"point": "saddle 1", "what": "Between the two ends of its descents, Si2–F6 forms.", "unstable_mode_per_cm": "36i", "that_mode_mostly_changes": ["Si2–F6"], "free_energy_at_25_C_kJ_per_mol": {"ωB97M-V": 53.1, "PBE0-D3(BJ)": 56.8, "r²SCAN-D4": 46.1, "LC-ωPBE-D3(BJ)": 61.9, "CCSD(T)": 63.3, "ωB97M-V in C-PCM": 50.8}, "energy_without_thermal_terms_by_ωB97M-V_kJ_per_mol": -26.2, "centre": "Si2", "centre's_charge": 0.79, "centre's_neighbours": [{"atoms": "Si2–Si5", "group": "SiH₂(Si), which leaves", "length_ang": 2.36, "bond_order": 0.93, "charge": 0.16}, {"atoms": "Si2–O1", "group": "OH", "length_ang": 1.705, "bond_order": 0.68, "charge": -0.85, "hydrogen_bonds_accepted": 1, "angle_from_the_leaving_atom": 130}, {"atoms": "Si2–Si3", "group": "SiH₂(Si)", "length_ang": 2.361, "bond_order": 0.93, "charge": 0.17, "angle_from_the_leaving_atom": 93}, {"atoms": "Si2–F6", "group": "F", "length_ang": 2.019, "bond_order": 0.23, "charge": -0.64, "hydrogen_bonds_accepted": 2, "angle_from_the_leaving_atom": 81}, {"atoms": "Si2–H12", "group": "H", "length_ang": 1.534, "bond_order": 0.82, "charge": -0.26, "angle_from_the_leaving_atom": 101}]}, {"point": "intermediate 1", "what": "an adduct", "molecules": "Si₄H₈OF⁻ + HF + 3 H₂O", "free_energy_at_25_C_kJ_per_mol": {"ωB97M-V": 31.6, "PBE0-D3(BJ)": 32.6, "r²SCAN-D4": 23.6, "LC-ωPBE-D3(BJ)": 44.4, "CCSD(T)": 37.8, "ωB97M-V in C-PCM": 27.8}, "energy_without_thermal_terms_by_ωB97M-V_kJ_per_mol": -41.1, "centre": "Si2", "centre's_charge": 0.93, "centre's_neighbours": [{"atoms": "Si2–Si5", "group": "SiH₂(Si), which leaves", "length_ang": 2.368, "bond_order": 0.92, "charge": 0.13}, {"atoms": "Si2–O1", "group": "OH", "length_ang": 1.71, "bond_order": 0.66, "charge": -0.86, "hydrogen_bonds_accepted": 1, "angle_from_the_leaving_atom": 127}, {"atoms": "Si2–Si3", "group": "SiH₂(Si)", "length_ang": 2.528, "bond_order": 0.75, "charge": -0.0, "angle_from_the_leaving_atom": 81}, {"atoms": "Si2–F6", "group": "F", "length_ang": 1.804, "bond_order": 0.37, "charge": -0.61, "hydrogen_bonds_accepted": 2, "angle_from_the_leaving_atom": 95}, {"atoms": "Si2–H12", "group": "H", "length_ang": 1.494, "bond_order": 0.86, "charge": -0.21, "angle_from_the_leaving_atom": 114}], "imaginary_modes_counted_as_real_per_cm": ["2i"]}, {"point": "saddle 2", "what": "Between the two ends of its descents, Si2–Si5 breaks.", "unstable_mode_per_cm": "93i", "that_mode_mostly_changes": ["Si2–Si5"], "free_energy_at_25_C_kJ_per_mol": {"ωB97M-V": 34.1, "PBE0-D3(BJ)": 37.3, "r²SCAN-D4": 30.3, "LC-ωPBE-D3(BJ)": 55.7, "CCSD(T)": 43.8, "ωB97M-V in C-PCM": 28.9}, "energy_without_thermal_terms_by_ωB97M-V_kJ_per_mol": -41.5, "centre": "Si2", "centre's_charge": 1.13, "centre's_neighbours": [{"atoms": "Si2–Si5", "group": "SiH₂(Si), which leaves", "length_ang": 3.04, "bond_order": 0.35, "charge": -0.26}, {"atoms": "Si2–O1", "group": "OH", "length_ang": 1.684, "bond_order": 0.69, "charge": -0.88, "hydrogen_bonds_accepted": 1, "angle_from_the_leaving_atom": 89}, {"atoms": "Si2–Si3", "group": "SiH₂(Si)", "length_ang": 2.347, "bond_order": 0.94, "charge": 0.12, "angle_from_the_leaving_atom": 74}, {"atoms": "Si2–F7", "group": "F", "length_ang": 1.687, "bond_order": 0.51, "charge": -0.61, "hydrogen_bonds_accepted": 1, "angle_from_the_leaving_atom": 177}, {"atoms": "Si2–H12", "group": "H", "length_ang": 1.481, "bond_order": 0.87, "charge": -0.19, "angle_from_the_leaving_atom": 81}]}, {"point": "intermediate 2", "what": "an intermediate with the bond broken and a new group on the centre", "molecules": "Si₄H₈OF⁻ + HF + 3 H₂O", "free_energy_at_25_C_kJ_per_mol": {"ωB97M-V": 4.4, "PBE0-D3(BJ)": 6.9, "r²SCAN-D4": -1.5, "LC-ωPBE-D3(BJ)": 23.8, "CCSD(T)": 15.9, "ωB97M-V in C-PCM": -3.3}, "energy_without_thermal_terms_by_ωB97M-V_kJ_per_mol": -64.9, "centre": "Si2", "centre's_charge": 1.26, "centre's_neighbours": [{"atoms": "Si2–Si5", "group": "SiH₂(Si), which leaves", "length_ang": 4.17, "bond_order": 0, "charge": -0.34}, {"atoms": "Si2–O1", "group": "OH", "length_ang": 1.643, "bond_order": 0.79, "charge": -0.9, "hydrogen_bonds_accepted": 1, "angle_from_the_leaving_atom": 98}, {"atoms": "Si2–Si3", "group": "SiH₂(Si)", "length_ang": 2.341, "bond_order": 0.96, "charge": 0.14, "angle_from_the_leaving_atom": 65}, {"atoms": "Si2–F6", "group": "F", "length_ang": 1.643, "bond_order": 0.59, "charge": -0.6, "hydrogen_bonds_accepted": 0, "angle_from_the_leaving_atom": 154}, {"atoms": "Si2–H12", "group": "H", "length_ang": 1.484, "bond_order": 0.87, "charge": -0.2, "angle_from_the_leaving_atom": 62}]}, {"point": "saddle 3", "what": "Between the two ends of its descents, H11 moves from F6 to O9 and H21 moves from O9 to Si5.", "unstable_mode_per_cm": "922i", "that_mode_mostly_changes": ["O9–H21", "Si5–H21"], "free_energy_at_25_C_kJ_per_mol": {"ωB97M-V": 15.6, "PBE0-D3(BJ)": 13.4, "r²SCAN-D4": -2.4, "LC-ωPBE-D3(BJ)": 28.0, "CCSD(T)": 30.6, "ωB97M-V in C-PCM": 8.6}, "energy_without_thermal_terms_by_ωB97M-V_kJ_per_mol": -50.5, "centre": "Si2", "centre's_charge": 1.27, "centre's_neighbours": [{"atoms": "Si2–Si5", "group": "SiH₂(Si), which leaves", "length_ang": 4.234, "bond_order": 0, "charge": -0.16}, {"atoms": "Si2–O1", "group": "OH", "length_ang": 1.639, "bond_order": 0.8, "charge": -0.91, "hydrogen_bonds_accepted": 1, "angle_from_the_leaving_atom": 88}, {"atoms": "Si2–Si3", "group": "SiH₂(Si)", "length_ang": 2.345, "bond_order": 0.94, "charge": 0.12, "angle_from_the_leaving_atom": 65}, {"atoms": "Si2–F7", "group": "F", "length_ang": 1.639, "bond_order": 0.59, "charge": -0.6, "hydrogen_bonds_accepted": 0, "angle_from_the_leaving_atom": 59}, {"atoms": "Si2–H12", "group": "H", "length_ang": 1.483, "bond_order": 0.88, "charge": -0.18, "angle_from_the_leaving_atom": 160}], "other_changing_bonds": [{"atoms": "Si5–H21", "length_ang": 1.923, "bond_order": 0.46}, {"atoms": "F6–H11", "length_ang": 1.353, "bond_order": 0.24}, {"atoms": "O9–H11", "length_ang": 1.064, "bond_order": 0.59}, {"atoms": "O9–H21", "length_ang": 1.173, "bond_order": 0.46}]}, {"point": "the products' complex", "molecules": "Si₄H₉OF₂⁻ + 3 H₂O", "free_energy_at_25_C_kJ_per_mol": {"ωB97M-V": -141.1, "PBE0-D3(BJ)": -111.2, "r²SCAN-D4": -131.2, "LC-ωPBE-D3(BJ)": -125.0, "CCSD(T)": -131.6, "ωB97M-V in C-PCM": -142.9}, "energy_without_thermal_terms_by_ωB97M-V_kJ_per_mol": -215.5, "centre": "Si2", "centre's_charge": 1.33, "centre's_neighbours": [{"atoms": "Si2–Si5", "group": "SiH₃(Si), which leaves", "length_ang": 4.323, "bond_order": 0, "charge": 0.39}, {"atoms": "Si2–O1", "group": "OH", "length_ang": 1.699, "bond_order": 0.67, "charge": -0.88, "hydrogen_bonds_accepted": 1}, {"atoms": "Si2–Si3", "group": "SiH₂(Si)", "length_ang": 2.355, "bond_order": 0.89, "charge": 0.11}, {"atoms": "Si2–F6", "group": "F", "length_ang": 1.77, "bond_order": 0.42, "charge": -0.64, "hydrogen_bonds_accepted": 1}, {"atoms": "Si2–F7", "group": "F", "length_ang": 1.759, "bond_order": 0.44, "charge": -0.67, "hydrogen_bonds_accepted": 0}, {"atoms": "Si2–H12", "group": "H", "length_ang": 1.486, "bond_order": 0.85, "charge": -0.22}]}], "barrier": {"at_25_C_kJ_per_mol": {"ωB97M-V": 53.1, "PBE0-D3(BJ)": 56.8, "r²SCAN-D4": 46.1, "LC-ωPBE-D3(BJ)": 61.9, "CCSD(T)": 63.3, "ωB97M-V in C-PCM": 50.8}, "range_over_the_methods_kJ_per_mol": 17.2, "that_range_as_percent_of_ωB97M-V's_barrier": 32, "by_ωB97M-V_it_runs": "from the separate reactants to saddle 1", "its_parts_by_ωB97M-V_kJ_per_mol": {"energy_in_a_vacuum": -83.0, "the_continuum": 56.8, "zero_point_energy": 14.2, "thermal_enthalpy": -7.5, "minus_T_times_entropy": 72.6}, "the_same_rise_by_the_structures'_B3LYP-D4_kJ_per_mol": 65.7}, "rates": [{"celsius": 25, "barrier_by_ωB97M-V_kJ_per_mol": 53.1, "log10_of_the_rate_per_second_with_1_mol_per_L_of_etchant": {"ωB97M-V": 3.5, "PBE0-D3(BJ)": 2.8, "r²SCAN-D4": 4.7, "LC-ωPBE-D3(BJ)": 2.0, "CCSD(T)": 1.7, "ωB97M-V in C-PCM": 3.9}, "log10_of_the_dilute_rate_constant_from_the_separate_reactants_by_ωB97M-V_L_per_mol_s": 3.5}, {"celsius": 80, "barrier_by_ωB97M-V_kJ_per_mol": 65.9, "log10_of_the_rate_per_second_with_1_mol_per_L_of_etchant": {"ωB97M-V": 3.1, "PBE0-D3(BJ)": 2.6, "r²SCAN-D4": 4.2, "LC-ωPBE-D3(BJ)": 1.8, "CCSD(T)": 1.6, "ωB97M-V in C-PCM": 3.5}}], "net_reaction": {"about": "That bond's reaction with the neutral reagent, between separate molecules in the continuum with no explicit water, each at 1 mol/L but for water, which is pure. Against eight measured equilibria, ωB97M-V's net reactions are 28 kJ/mol (109%) too favourable for the four in which HF replaces a borate's OH, and 6 (47%) off on average for the rest. Against the NBS tables (Wagman et al., J. Phys. Chem. Ref. Data 11, Suppl. 2, 1982), ωB97M-V in SMD hydrates a lone HF 14 kJ/mol (43%) too weakly, and a water 4 kJ/mol (16%) too strongly, which by itself makes the side with HF too high.", "smiles": "F + O[SiH]1[SiH2][SiH2][SiH2]1 >> O[SiH](F)[SiH2][SiH2][SiH3]", "free_energy_at_25_C_kJ_per_mol": {"ωB97M-V": -161.1, "PBE0-D3(BJ)": -140.9, "r²SCAN-D4": -157.0, "LC-ωPBE-D3(BJ)": -153.5, "CCSD(T)": -155.7, "ωB97M-V in C-PCM": -159.9}, "energy_without_thermal_terms_by_ωB97M-V_kJ_per_mol": -194.4}, "other_saddles_or_held_points": {"about": "These are the structures' own B3LYP-D4 energies, with no thermal terms, above the reactants' complex. None is on the paths above.", "list": [{"between": ["the reactants' complex", "intermediate 2"], "is_a_saddle": true, "energy_kJ_per_mol": 55.6, "changing_bonds_ang": ["Si–Si 3.05", "Si–F 1.75", "F–H 0.97"]}]}, "starts_in_the_search": 9056, "series": ["SiH(OH) in a ring of SiH₂, in which what changes is the ring's size", "SiH(OH)–SiH₂ in the ring SiH(OH)(SiH₂)₃ with each etchant"], "structures_ang": {"the separate cluster": ["O -2.357 -1.635 0.413", "Si -1.235 -0.634 -0.308", "Si 1.055 -1.220 -0.429", "Si 1.514 1.101 -0.388", "Si -0.582 1.422 0.666", "H -2.179 -1.935 1.318", "H -1.766 -0.391 -1.676", "H 1.549 -2.042 -1.565", "H 1.513 -1.834 0.849", "H 2.722 1.540 0.358", "H 1.542 1.685 -1.756", "H -0.415 1.286 2.140", "H -1.359 2.657 0.380"], "the reactants' complex": ["O 1.422 0.523 0.144", "Si 1.264 -1.102 0.421", "Si 0.946 -1.991 2.589", "Si -0.164 -3.793 1.529", "Si -0.637 -2.330 -0.270", "F -2.553 1.378 -0.455", "F -1.677 0.869 -2.503", "O -0.423 2.250 0.905", "O 0.568 4.012 -1.019", "O 0.897 1.645 -2.398", "H 0.710 1.142 0.499", "H 2.468 -1.744 -0.176", "H -0.049 -1.194 3.360", "H 2.120 -2.267 3.460", "H 0.781 -4.875 1.143", "H -1.322 -4.390 2.244", "H -1.899 -1.601 0.031", "H -0.711 -2.873 -1.653", "H -2.123 1.115 -1.485", "H -0.038 1.346 -2.496", "H -1.246 1.924 0.466", "H 0.689 3.231 -1.617", "H -0.105 4.559 -1.451", "H 1.204 1.183 -1.589", "H -0.121 2.985 0.322"], "saddle 1": ["O -1.314 1.333 0.613", "Si -0.217 1.334 -0.692", "Si 2.111 1.720 -0.741", "Si 2.214 0.200 -2.563", "Si -0.149 -0.028 -2.618", "F 0.417 -0.377 0.173", "F -1.373 -0.809 3.989", "O -2.429 -0.768 1.848", "O 1.133 -0.264 2.777", "O -1.025 -2.571 0.382", "H -1.904 2.101 0.601", "H -0.733 2.647 -1.295", "H 2.935 1.300 0.427", "H 2.553 3.096 -1.118", "H 2.857 0.706 -3.810", "H 2.896 -1.076 -2.200", "H -0.756 0.540 -3.859", "H -0.611 -1.441 -2.512", "H -1.856 -0.799 3.057", "H -2.047 0.028 1.385", "H -2.059 -1.533 1.334", "H 0.870 -0.291 1.830", "H 0.310 -0.454 3.264", "H -1.398 -2.794 -0.484", "H -0.425 -1.802 0.212"], "intermediate 1": ["O -0.283 1.027 0.878", "Si -0.049 0.551 -0.748", "Si 0.955 2.699 -1.622", "Si 2.019 1.403 -3.284", "Si 1.933 -0.329 -1.700", "F -0.701 -1.056 -0.250", "F -0.433 -1.577 3.947", "O -1.844 -0.076 2.745", "O 0.695 -2.598 1.582", "O -3.144 -1.525 0.838", "H 0.008 1.931 1.062", "H -1.180 0.704 -1.712", "H 2.055 3.407 -0.884", "H 0.101 3.802 -2.175", "H 1.158 1.114 -4.466", "H 3.367 1.787 -3.787", "H 2.036 -1.767 -2.092", "H 3.056 -0.065 -0.748", "H -1.065 -0.912 3.432", "H -1.256 0.378 2.078", "H -2.443 -0.629 2.181", "H 0.209 -2.056 0.930", "H 0.355 -2.294 2.446", "H -3.242 -2.472 1.021", "H -2.307 -1.449 0.328"], "saddle 2": ["O -0.413 1.984 -0.770", "Si 0.009 1.500 0.787", "Si 0.993 -0.596 1.171", "Si 3.117 0.194 1.745", "Si 2.932 1.774 -0.005", "F -0.921 -1.697 -2.660", "F -1.586 1.298 1.297", "O -3.309 -0.622 0.121", "O -2.107 0.309 -2.122", "O -1.851 -2.936 -0.358", "H 0.381 2.187 -1.293", "H 0.400 2.599 1.699", "H 0.182 -1.498 2.046", "H 1.091 -1.265 -0.159", "H 4.164 -0.868 1.833", "H 3.019 0.804 3.106", "H 3.951 2.851 0.307", "H 3.651 1.030 -1.113", "H -2.787 -0.041 0.704", "H -2.805 -1.470 0.083", "H -1.480 0.957 -1.710", "H -1.417 -0.800 -2.448", "H -2.674 0.013 -1.358", "H -1.128 -3.101 0.267", "H -1.413 -2.607 -1.171"], "intermediate 2": ["O 0.405 -1.801 -0.561", "Si -1.198 -1.642 -0.240", "Si -1.540 -1.186 2.030", "Si -0.776 0.969 2.583", "Si -1.204 2.409 0.751", "F -1.915 -3.074 -0.605", "F 1.280 1.119 -3.218", "O 1.220 -1.552 -3.051", "O 2.386 -0.207 0.509", "O 1.542 1.868 -0.993", "H 1.684 -0.843 0.238", "H -1.818 -0.690 -1.196", "H -3.017 -1.279 2.230", "H -0.926 -2.308 2.800", "H -1.352 1.245 3.942", "H 0.691 0.801 2.848", "H -2.665 2.019 0.576", "H -1.431 3.701 1.525", "H 0.707 -1.747 -1.520", "H 0.580 -1.901 -3.691", "H 1.226 -0.575 -3.193", "H 2.186 0.007 1.434", "H 1.905 1.123 -0.435", "H 0.645 2.081 -0.574", "H 1.387 1.464 -2.192"], "saddle 3": ["O -0.111 -0.386 -2.029", "Si 1.122 0.692 -1.961", "Si 2.825 0.124 -0.453", "Si 1.961 -0.175 1.716", "Si 0.157 1.296 2.117", "F -2.521 -1.929 1.061", "F 0.493 2.117 -1.451", "O -2.584 0.848 -1.774", "O -2.567 0.481 0.898", "O -0.430 -2.347 -0.346", "H -2.571 -0.579 0.984", "H 1.535 0.977 -3.356", "H 3.537 -1.070 -0.991", "H 3.787 1.264 -0.483", "H 1.531 -1.609 1.780", "H 3.141 -0.096 2.635", "H 0.825 2.612 1.786", "H 0.186 1.353 3.631", "H -1.755 0.363 -1.992", "H -3.298 0.326 -2.171", "H -1.526 0.826 1.314", "H -2.584 0.673 -0.083", "H -0.213 -1.122 -1.339", "H 0.307 -2.430 0.278", "H -1.246 -2.206 0.228"], "the products' complex": ["O -0.485 2.046 -0.136", "Si 0.603 1.668 1.113", "Si 1.605 -0.464 1.085", "Si 1.336 -1.352 -1.074", "Si 1.996 0.200 -2.707", "F -0.775 1.097 2.065", "F 1.954 2.250 0.149", "O -1.852 -1.254 2.838", "O -2.397 0.386 -1.150", "O -2.824 -1.970 0.292", "H -3.208 0.915 -1.166", "H 0.863 2.713 2.138", "H 3.076 -0.376 1.321", "H 1.070 -1.446 2.073", "H -0.088 -1.711 -1.318", "H 2.138 -2.596 -1.264", "H 1.077 1.368 -2.737", "H 3.374 0.693 -2.441", "H -0.040 2.415 -0.914", "H -1.430 -0.402 2.588", "H -1.108 -1.830 3.073", "H -1.715 0.981 -0.749", "H 1.990 -0.418 -4.062", "H -2.494 -1.769 1.194", "H -2.666 -1.142 -0.214"]}, "run_times": ["search by a learned potential (OrbMol-v2) plus a model of solvation (25 atoms): 811 s on 32 vCPUs (AMD EPYC).", "convergence of saddles, with the descents to their ends, by B3LYP-D4 in C-PCM water, in PySCF, 4 runs (25 atoms): 494 to 715 s each on 8 vCPUs (AMD EPYC, Intel Xeon).", "relaxation of the lowest candidates by B3LYP-D4 in C-PCM water, in PySCF, 6 runs (25 atoms): 36 to 583 s each on 8 vCPUs (AMD EPYC, Intel Xeon).", "vibrations by B3LYP-D4 in C-PCM water, in PySCF, 9 runs (13 to 25 atoms): 102 to 1,125 s each on 16 vCPUs (AMD EPYC).", "def2-TZVPD single points in PySCF, in four functionals in SMD water, and in ωB97M-V also in C-PCM and a vacuum, 12 runs (2 to 25 atoms): 11 to 992 s each on 4 vCPUs (AMD EPYC, Intel Xeon).", "search by a learned potential (OrbMol-v2) plus a model of solvation, 3 runs (12 to 15 atoms): 25 to 333 s each on 16 vCPUs (AMD EPYC).", "relaxation of the lowest candidates by B3LYP-D4 in C-PCM water, in PySCF, 4 runs (2 to 15 atoms): 12 to 367 s each on 4 vCPUs (AMD EPYC).", "vibrations by B3LYP-D4 in C-PCM water, in PySCF, 2 runs (2 to 12 atoms): 7 to 189 s each on 4 vCPUs (AMD EPYC).", "search by a learned potential (OrbMol-v2) plus a model of solvation (2 atoms): 11 s on 4 vCPUs (AMD EPYC)."]}